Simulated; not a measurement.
{"formula": "Gd2Fe2I", "space_group": "P6_3/mmc", "property": "relaxed structure and formation energy", "method": {"name": "r²SCAN", "program": "dft", "known_error": "On magnetic metals in our tests, it missed measured formation enthalpies by 0.08 eV per atom and volumes by 2% on average. Its competing phases and elements may have used one too. Put on one zero, their energies agreed within 0.13 meV per atom in nine of ten, but about one magnetic run in fifty ended in another state."}, "notes": ["A learned potential took the relaxation's first steps, and DFT finished it. No distortion of lower symmetry was looked for, except any that an order of spins or orbitals brings, so the crystal may be unstable against one.", "The values with spin–orbit coupling rest on a further run, with no atom moved and the spins started along c. All the others leave it out.", "The hull is built from a list of measured and predicted phases of these elements, in the same method. Most of those were relaxed by a learned potential and then loosely by DFT, which in a few left the potential's cell as it was.", "In our tests the cohesive energies of 22 transition metals missed by 0.4 eV per atom on average, and a compound carries its elements' errors in proportion.", "The states at the Fermi level are averaged over about 0.1 eV.", "Our list of phases has no other structure of this formula, so none was compared.", "r²SCAN can give a metal moments that are too large, or that the real one lacks, and can choose the wrong order.", "r²SCAN puts the magnetic metals Cr, Fe and Co too low in energy beside many of their compounds, so this crystal's energy above the hull may be too high."], "caution": "Some of these results are doubtful; see the notes after them.", "values": {"formation_energy_eV_per_atom": -0.449, "energy_above_hull_meV_per_atom": 13, "cohesive_energy_eV_per_atom": 4.17, "band_gap_eV": 0.0, "states_at_fermi_level_per_eV_per_atom": 0.68, "unenhanced_sommerfeld_coefficient_mJ_per_K2_per_mol_of_atoms": 1.6, "density_g_per_cm3": 7.42, "volume_Å3_per_atom": 24.76, "magnetic_order": "ferrimagnetic", "kind_of_order_is_decided_in_this_method": false, "net_moment_μB_per_formula_unit": 11.5, "formation_energy_with_spin_orbit_eV_per_atom": -0.445, "band_gap_with_spin_orbit_eV": 0.0, "states_at_fermi_level_with_spin_orbit_per_eV_per_atom": 0.63, "dimensions_of_bonding": 3, "is_polar": false, "nearest_neighbours_Å": {"Fe–Fe": 2.36, "Gd–Fe": 2.92, "Gd–I": 3.42}, "neighbours": {"Gd": "6 Fe (3 at 2.92 and 3 at 3.03 Å), 3 I at 3.42 Å and 1 Gd at 3.63 Å", "Fe": "3 Fe at 2.36 Å and 6 Gd (3 at 2.92 and 3 at 3.03 Å)", "I": "6 Gd at 3.42 Å [IGd₆ trigonal prism]"}, "lowest_mixture_of_other_formulas": [{"formula": "Fe", "share_of_atoms": 0.377}, {"formula": "Gd12Fe2I17", "space_group": "P-1", "share_of_atoms": 0.365, "formation_energy_eV_per_atom": -1.266, "structure_is_by_analogy": true}, {"formula": "Gd", "share_of_atoms": 0.259}], "energy_above_that_mixture_meV_per_atom": 13}, "structure": {"cell": {"a": 4.081, "c": 17.17}, "sites": [["Gd", "4e", 0, 0, 0.1057], ["Fe", "4f", "1/3", "2/3", 0.5049], ["I", "2c", "1/3", "2/3", 0.25]], "relaxed_in": "r²SCAN", "before_relaxation": {"source": "a calculated one from the Materials Project", "space_group": "P6_3/mmc", "cell": {"a": 3.978, "c": 17.345}, "sites": [["Gd", "4e", 0, 0, 0.1058], ["Fe", "4f", "1/3", "2/3", 0.5056], ["I", "2c", "1/3", "2/3", 0.25]]}}, "notes_on_the_results": {"notes": ["The formation energy is relative to ferromagnetic hcp Gd, ferromagnetic bcc Fe and solid I₂.", "The relaxed crystal is itself among the listed phases, one from the Materials Project, and the Materials Project or the COD lists a sample in its space group.", "The magnetic order is undecided, since the lowest states are too close to rank with confidence."]}, "run_times": {"relaxation_and_ground_state": ["r²SCAN single point, 11 runs (10 atoms, spin-polarised): from 20 s to 61 s (both of those: 300 k-points, light settings) on 4 vCPUs (AMD EPYC), summing to 5.4 min.", "r²SCAN single point, 22 runs (spin-polarised): from 9 s (10 atoms, 300 k-points, light settings) to 30 s (20 atoms, 150 k-points, light settings) on 16 vCPUs (AMD EPYC), summing to 6.9 min.", "r²SCAN relaxation, 8 runs (spin-polarised): from 13 s (10 atoms, 243 k-points, 5 steps) to 95 s (10 atoms, 300 k-points, 17 steps) on 16 vCPUs (AMD EPYC), summing to 4.8 min.", "r²SCAN single point, 27 runs (10 atoms, 300 k-points, spin-polarised, light settings): 44 s to 3.5 min each on 16 vCPUs (AMD EPYC), summing to 50 min.", "r²SCAN single point, 4 runs (10 atoms, 300 k-points, spin-polarised, light settings): 2.4 to 3.5 min each on 4 vCPUs (AMD EPYC), summing to 12 min.", "r²SCAN single point with band energies (10 atoms, 432 k-points, bands at 96 k-points, spin-polarised): 24 s on 16 vCPUs (AMD EPYC).", "r²SCAN single point with density of states (10 atoms, 98 k-points, 784-point k-mesh for the density of states, spin-polarised): 18 s on 16 vCPUs (AMD EPYC).", "r²SCAN+SOC single point with density of states (10 atoms, 98 k-points, 784-point k-mesh for the density of states): 4.4 min on 16 vCPUs (AMD EPYC).", "Together these used 19 vCPU-hours."]}}